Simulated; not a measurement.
{"formula": "Ba2InNbO6", "space_group": "Fm-3m", "property": "point defect", "of": {"defect": "F on O's site"}, "method": {"name": "HSE06 supercell at one k-point, with the atoms held where r²SCAN left them after a search in PBEsol, and corrected for its size", "program": "VASP 6.6.1, with our DFT code for the band gap and the permittivities, and pydefect 0.10.1 for the correction", "known_error": "Twenty donors' levels were 0.13 eV from measured ones on average, but the eight deeper than 0.1 eV were 0.3 off and the worst 1.2."}, "notes": ["Charges from +1 to −1 were calculated, in a supercell of 60 atoms whose images lie 10.2 Å apart. There, at one mean-value k-point, away from Γ, VASP relaxed eight defect structures with PBEsol, and then, with r²SCAN, the best at each charge that the defect held. A relaxation stops, often at its first step in the second functional, once it is predicted to gain under 4 meV more in the first or 8 meV in the second, and that gain is counted. One that runs out of steps may have up to 50 meV left. The size correction (after Kumagai and Oba) uses a static permittivity of 29.", "Only the nearest neighbours are listed, so longer bonds may be left out.", "In such a compound of Nb, HSE06's gap may be too wide as well as too narrow, and the levels' depths err with it.", "The remaining notes are on the crystal's structure and ground state.", "In a wide-gap oxide of Ti, V, Nb, Ta, Mo or W, the gap in r²SCAN is typically 0 to 15% below the measured edge of absorption, by our tests."], "caution": "Some of these results are doubtful; see the notes after them.", "structure": {"cell": {"a": 8.307}, "sites": [["Ba", "8c", 0.25, 0.25, 0.25], ["In", "4a", 0, 0, 0], ["Nb", "4b", 0.5, 0.5, 0.5], ["O", "24e", 0.2603, 0, 0]], "relaxed_in": "r²SCAN", "starting_structure": "a calculated one from the Materials Project"}, "values": {"host_band_gap_eV": 5.12, "stable_charges": [1, 0], "further_charges_may_be_stable": true, "transition_levels": [{"charges": "+1/0", "above_valence_band_eV": 4.3, "below_conduction_band_eV": 0.82}]}, "ground_state": {"method": "r²SCAN", "program": "our DFT code", "energy_above_hull_meV_per_atom": 0, "magnetic_order": "none"}, "notes_on_the_results": {"notes": ["VASP then ran HSE06 on three of the defect's structures and on the perfect cell, with the atoms held. Those are the states that were stable in r²SCAN or might become so, and the hybrid hasn't tested any other charge. The valence-band top is the perfect cell's highest level, moved by r²SCAN's step from its k-point to the true top, and the gap of 5.1 eV is HSE06's by our DFT code.", "As the Fermi level rises through the gap, the defect's charge goes from +1 to 0. (+1/0) lies 4.30 eV above the valence-band top and 0.82 eV below the conduction-band bottom. No negative state was found to be stable in the gap (but no starting structure put a second electron into the first one's distortion).", "Counting from the valence-band top, the study from r²SCAN's energies, in the same gap, has (+1/0) at 4.16 eV. That study's energy at a charge of 0 isn't plain r²SCAN's, whose self-interaction tends to spread a carrier. The trapped electron's energy is taken from its orbital, as calculated in the same structure without that carrier.", "At a charge of +1, it has 1 In at 2.19 Å, 1 Nb at 2.20 Å and 4 Ba at 2.98 Å, where O had 1 Nb at 1.99 Å, 1 In at 2.16 Å and 4 Ba at 2.94 Å. At a charge of 0, with one unpaired electron and 84% of the atoms' spin on one Nb, it has 1 In at 2.17 Å, 1 Nb at 2.21 Å and 4 Ba at 2.93 to 2.98 Å, where O had 1 Nb at 1.99 Å, 1 In at 2.16 Å and 4 Ba at 2.94 Å.", "With self-interaction taken out, the study in r²SCAN traps an electron 0.96 eV from the conduction-band bottom, at a charge of 0. Methods can differ by half an eV or more on such a carrier, even on one structure.", "At a charge of −1 the extra electrons spread widely from each of the search's usual starting structures that settled in PBEsol, whose conduction band lies too low. A DX centre isn't ruled out."]}, "run_times": {"this_property": ["Our DFT code, r²SCAN single point (10 atoms, 4×4×4 k-mesh): 7 s on 4 vCPUs (AMD EPYC).", "Our DFT code, HSE06 single point (10 atoms, 4×4×4 k-mesh): 28 s on 16 vCPUs (AMD EPYC).", "Our DFT code, r²SCAN single point with band energies (10 atoms, 5×5×5 k-mesh, bands at 4 k-points): 13 s on 4 vCPUs (AMD EPYC).", "Our DFT code, r²SCAN DFPT Γ-point phonons, permittivity and Born charges with their ground state (10 atoms, 4×4×4 k-mesh, further k-points of its own for the field's response): 39 s on 4 vCPUs (AMD EPYC).", "pydefect, finite-size charge corrections, 12 runs: 2 to 3 s each on 4 vCPUs (AMD EPYC), summing to 29 s.", "Its runs, timed or not, include those on the perfect crystal, and the semilocal search for the defect's structures."]}}